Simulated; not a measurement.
{"formula": "AuGe2Te2", "space_group": "C2/c", "property": "plasma frequency and Fermi velocity", "method": {"name": "r²SCAN+rVV10", "program": "The DFT code and BoltzTraP2 26.3.1", "known_error": "In our tests on 28 metals, its plasma frequencies missed the measured ones by 13% in the median and were mostly too high, most of all in the magnets Fe and FeSn, at 1.7 and 2.6 times the measured."}, "notes": ["BoltzTraP2 interpolated the bands from 1589 irreducible k-points. The sums over the Fermi surface are at 300 K, without spin–orbit coupling. The plasma frequency is Drude's, unscreened. All electrons are taken to have one mean free path λ, which isn't calculated. Correlations that make electrons heavier are left out."], "structure": {"cell": {"a": 11.929, "b": 5.95, "c": 7.762, "beta": 111.28}, "sites": [["Au", "4e", 0, 0.1795, 0.25], ["Ge", "8f", 0.1096, 0.105, 0.6127], ["Te", "8f", 0.1653, 0.4613, 0.8438]], "relaxed_in": "r²SCAN+rVV10", "starting_structure": "a calculated one from the Alexandria database"}, "values": {"plasma_frequency_eV": 3.21, "rms_fermi_velocity_1e5_m_per_s": 5.81, "resistivity_times_mean_free_path_1e-16_ohm_m2": 29.2, "lowest_plasma_frequency_eV": 2.76, "highest_plasma_frequency_eV": 3.52, "resistivity_times_mean_free_path_along_best_axis_1e-16_ohm_m2": 26.1, "resistivity_times_mean_free_path_along_worst_axis_1e-16_ohm_m2": 38.1}, "ground_state": {"method": "r²SCAN+rVV10", "program": "dft", "energy_above_hull_meV_per_atom": 111, "magnetic_order": "none"}, "notes_on_the_results": {"notes": ["The plasma frequency is 3.52 eV at 12° from the normal to the bc plane, 3.31 along b and 2.76 at 12° from c, with a root mean square of 3.21. On their own k-mesh, these sums have 0.30 states per eV and atom at the Fermi level.", "The resistivity times λ is 38.1 × 10⁻¹⁶ Ω m² at 16° from c and 26.1 across that direction, with a harmonic mean of 29.2."]}, "run_times": {"this_property": ["r²SCAN+rVV10 single point with band energies, 7 runs (10 atoms, 200 k-points): from 11 s (bands at 85 k-points) to 56 s (bands at 1,589 k-points) on 16 vCPUs (AMD EPYC), summing to 3.4 min.", "BoltzTraP2, band interpolation and Boltzmann transport, 4 runs (10 atoms, 4 bands): from 3 s (85 irreducible k-points) to 12 s (1,589 irreducible k-points) on 4 vCPUs (AMD EPYC), summing to 23 s.", "Together these used 55 vCPU-minutes."]}}